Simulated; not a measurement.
{"formula": "Ti4NbNi", "space_group": "P4/mmm", "property": "optical response and colour of a metal", "method": {"name": "r²SCAN", "program": "dft", "known_error": "In our tests on 21 metals, its reflectance near 633 nm missed the measured one by 4 percentage points in the median, but by 19 to 28 in copper, TiN and AuAl₂, and in an earlier test by 38 in VN."}, "notes": ["The spectrum is that of independent particles, without local fields or spin–orbit coupling. The free electrons' damping isn't calculated, but taken as 0.1 eV. The transitions between bands are smeared by 0.1 eV, and their lifetimes, which would smooth peaks and dips, are left out.", "A reflectance is a flat surface's at normal incidence, and the colour is that of its mirror reflection in daylight. They and ε are means over polarisations. The film is free-standing and has that mean ε, and the sunlight is AM1.5G. The sphere is far smaller than the wavelength, and a value for a range is a mean over photon energy. The dip is the lowest clear local minimum from 390 to 750 nm, and its place is only rough.", "These are the figures of the magnetic order that is given, and can change much with that order. The plasma energy and colour can be far off if the moments are false.", "The lowest plasmon is taken as the first energy at which ε₁ rises through zero with an ε₂ under 2, or under 5 if that zero is sharp. The strongest peak of energy loss can lie far higher. Over 8 eV ε₁ often grazes zero, so the plasmon can be many eV wide, and another zero could have counted. Its energy hasn't been tested against measurement."], "caution": "The crystal's structure or ground state is in some doubt; see the notes after the results.", "structure": {"cell": {"a": 2.947, "c": 11.092}, "sites": [["Ti", "2g", 0, 0, 0.3599], ["Ti", "2h", 0.5, 0.5, 0.1904], ["Nb", "1a", 0, 0, 0], ["Ni", "1d", 0.5, 0.5, 0.5]], "relaxed_in": "r²SCAN", "starting_structure": "a calculated one from the Alexandria database"}, "values": {"unscreened_plasma_energy_of_free_electrons_eV": 3.78, "least_unscreened_plasma_energy_over_polarisations_eV": 2.73, "polarisation_of_plasmon_and_onset": "across c", "lowest_plasmon_eV": 17.63, "interband_onset_eV": null, "reflectance_percent": {"450 nm": 49, "550 nm": 59, "633 nm": 62, "650 nm": 63}, "permittivity_at_633_nm": {"ε1": -7.0, "ε2": 24}, "dip_in_reflectance": {"wavelength_nm": 420, "reflectance_percent": 48}, "interband_ε2": {"0.5 eV": 81, "0.75 eV": 56, "1 eV": 49, "1.25 eV": 42, "1.5 eV": 33, "2 eV": 23, "3 eV": 16, "5 eV": 8.2}, "plasmonic_quality_−ε1/ε2_at_633_nm": 0.29, "colour_CIELAB": {"L*": 81, "a*": 0, "b*": 9, "C*": 9}, "sunlight_absorbed_by_an_opaque_piece_percent": 37, "daylight_through_a_10_nm_film_percent": 23, "width_of_hyperbolic_range_eV": 0.0, "absorption_of_a_small_sphere_in_water_um2_per_um3": {"400 to 700 nm": 15, "700 to 1350 nm": 3.9}, "mean_interband_ε2_from_800_to_2500_nm": 50}, "ground_state": {"method": "r²SCAN", "program": "dft", "energy_above_hull_meV_per_atom": 63, "magnetic_order": "antiferromagnetic", "kind_of_order_is_decided_in_this_method": false}, "notes_on_the_results": {"notes": ["The free electrons' plasma energy is 3.78 eV (4.2 across c and 2.7 along c). The plasmon is given for light polarised across c, where the crystal conducts best. That polarisation's ε₁ first rises through zero at 2.85 eV, but with an ε₂ of 14 that is too damped to count as a plasmon. The lowest zero that is sharp, or has little loss, is the plasmon at 17.63 eV.", "Up to 8 eV, the mean ε₂ of the transitions between bands has a local peak of 19 at 3.4 eV. For light polarised across c, the ε₂ of the transitions between bands is already over 1 at 0.3 eV, the lowest energy that is looked at, so no onset is given. A clear window, in which it stays under 1 just above the plasmon, is looked for only where the plasmon lies under 5 eV.", "At 633 nm, depending on the polarisation, it reflects 64% across c and 59% along c, a contrast of 6 points by the unrounded values.", "The absorption of a small sphere of it in water has no strong, clear peak between 0.5 and 5 eV, but rises to 49 μm² per μm³ by 5 eV. The sphere's plasmon needs ε₁ near −3.5 and a small ε₂.", "From 2.52 eV to 2.85 eV, ε₁ is negative for one polarisation and positive for another, and that is the widest of several such stretches. But to count as hyperbolic it has to be larger in size than ε₂ in both, and no such range is 0.05 eV wide. Within that stretch it comes nearest at 2.66 eV, where ε is −1.9 + 14i across c and 2.1 + 16i along c.", "The remaining notes are on the crystal's structure and ground state.", "The magnetic order is undecided, since the lowest states are too close to rank with confidence. DFT often gives a metal weak moments that the real one lacks, so this one's may not be real."]}, "run_times": {"this_property": ["r²SCAN single point with independent-particle optics (12 atoms, 576 k-points, 199 bands, k·p interpolation between the k-points, spin-polarised): 85 s on 16 vCPUs (AMD EPYC)."]}}